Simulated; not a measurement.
{"formula": "Cu2ZnSnSe4", "space_group": "I-42m", "property": "an insulator's quasiparticle gap, as photoemission measures it", "method": {"name": "G₀W₀, starting from the crystal as relaxed in HSE06", "program": "dft", "settings": {"start": "HSE06"}, "as_run": ["G₀W₀ from HSE06, by the DFT code, on the structure that HSE06 relaxed in the DFT code, with the screening's full dependence on frequency and without spin–orbit coupling or phonons."], "by_quantity": ["band gap, least direct gap: G₀W₀ from HSE06"], "in_general": "One step of many-body perturbation theory corrects a starting functional's band edges for screened exchange and correlation. Excitons, phonons and spin–orbit coupling, which usually lower absorption edges, are left out. Started from r²SCAN it averaged 0.1 eV above 24 simple solids' measured gaps, and started from HSE06 0.3, scattering by 0.2. Those tests extrapolated the basis, where this calculation takes the DFT code's correction for it, and their errors needn't hold where compact d or f levels form a band edge. The DFT code calculates the quasiparticle levels. Our own scripts extrapolate them in k-points, apply the DFT code's correction for the incomplete basis, interpolate the corrections onto the crystal's denser bands, and for heavy atoms may estimate spin–orbit coupling from its effect in r²SCAN."}, "notes": ["G₀W₀ from HSE06, by the DFT code, on the structure that HSE06 relaxed in the DFT code, with the screening's full dependence on frequency and without spin–orbit coupling or phonons."], "caution": "Some of these results are doubtful; see the notes after them.", "structure": {"cell": {"a": 5.714, "c": 11.491}, "sites": [["Cu", "4d", 0, 0.5, 0.25], ["Zn", "2a", 0, 0, 0], ["Sn", "2b", 0, 0, 0.5], ["Se", "8i", 0.2442, 0.2442, 0.1319]], "relaxed_in": "HSE06", "starting_structure": "a calculated one from the Materials Project"}, "values": {"band_gap_by_G₀W₀_from_HSE06_in_eV": 0.98, "least_direct_gap_by_G₀W₀_from_HSE06_in_eV": 0.98, "excess_of_the_least_direct_gap_over_the_band_gap_by_G₀W₀_from_HSE06_in_eV": 0}, "notes_on_the_results": {"notes": ["Band gap by G₀W₀: 0.98 eV, direct, at Γ.", "In HSE06, G₀W₀'s two edge states lie 0.69 eV apart. With bare exact exchange in place of HSE06's exchange and correlation they would lie 7.2 eV apart, so screening takes back 6.2 eV. The quasiparticles' weights Z are 0.73 at the top and 0.77 at the bottom.", "Convergence: 75 k-points, with the screening and the empty bands cut off at 100 eV, give an unconverged 0.62 eV between the final edge states. Extrapolating the mesh, from 32 and 75 points, changes that by +0.06 eV. The DFT code's own correction for the incomplete basis, taken from two further runs on that finer mesh, one without it and one with it and with the program's own choice of bands and screening cutoff, changes those states' separation by +0.30 eV. The numerical error is about ±0.26 eV, mostly from the basis. That error's share from the basis isn't measured for this crystal, but is taken as 40% of the correction, and at least 0.25 eV.", "The compact d levels of Cu and Zn converge very slowly with the basis in GW, so where they form a band edge, the gap rests on the DFT code's correction for that basis, and may be off by a few tenths of an eV. But its accuracy isn't established for Zn, where the error may be larger. Spin–orbit coupling on Sn can narrow the gap by tenths of an eV or more where its p or d states form a band edge, above all a degenerate one."], "on_the_method": {"caveats": ["The compact d levels of Cu and Zn converge very slowly with the basis in GW, so where they form a band edge, the gap rests on the DFT code's correction for that basis, and may be off by a few tenths of an eV. But its accuracy isn't established for Zn, where the error may be larger.", "The numerical error is about ±0.26 eV, mostly from the basis. That error's share from the basis isn't measured for this crystal, but is taken as 40% of the correction, and at least 0.25 eV.", "This is the stannite ordering. Neutron studies find the kesterite ordering, with Cu and Zn partly mixed."], "uncertainty_of_the_calculation": {"band gap": "0.26 eV"}}}, "run_times": {"this_calculation": ["G₀W₀@HSE06 quasiparticle energies with their ground state (8 atoms, 32 k-points, 490 bands, 100 eV screening cutoff): 65 min on 4 vCPUs (AMD EPYC).", "G₀W₀@HSE06 quasiparticle energies with their ground state (8 atoms, 75 k-points, 490 bands, 100 eV screening cutoff): 6.9 min on 16 vCPUs (AMD EPYC).", "G₀W₀@HSE06 quasiparticle energies without the basis correction, with their ground state (8 atoms, 75 k-points, 490 bands, 100 eV screening cutoff): 46 s on 16 vCPUs (Intel Xeon).", "G₀W₀@HSE06 quasiparticle energies with the basis correction, with their ground state (8 atoms, 75 k-points, 320 bands, 100 eV screening cutoff): 47 s on 16 vCPUs (Intel Xeon).", "r²SCAN single point with band energies (8 atoms, 245 k-points, bands at 16 k-points): 14 s on 4 vCPUs (AMD EPYC).", "Together these used 6.6 vCPU-hours."]}}